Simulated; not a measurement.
{"formula": "TlAgSr2I6", "space_group": "R3", "property": "Bader charges", "method": {"name": "r²SCAN+rVV10, with Bader's analysis of the density", "program": "our DFT code", "known_error": "In our tests on over 100 crystals, our DFT code's and VASP's mean charges of an element differed by 0.01 e in the median, and by about 0.3 e at most, in perchlorates, where our DFT code's match a calculation with all the electrons."}, "notes": ["A Bader charge is not an oxidation state: in a salt it's usually smaller, and in an alloy it also counts how the atoms share the space.", "Our own script averages the atoms' charges, and gives any maximum of the density on a bond between two like atoms of a non-metal or metalloid to those atoms.", "The values leave out spin–orbit coupling.", "The remaining notes are on the crystal's structure and ground state.", "r²SCAN+rVV10 puts Cu's and Ag's filled d levels too high, so such a compound's gap is typically 1 to 2 eV too narrow, and can close.", "With spin–orbit coupling a gap in r²SCAN+rVV10 is usually too narrow, so it needn't be nearer the real one than the gap without."], "structure": {"cell": {"a": 8.097, "c": 22.304}, "sites": [["Tl", "3a", 0, 0, 0], ["Ag", "3a", 0, 0, 0.4917], ["Sr", "3a", 0, 0, 0.3073], ["Sr", "3a", 0, 0, 0.8164], ["I", "9b", 0.0139, 0.3544, 0.233], ["I", "9b", 0.0135, 0.7055, 0.4067]], "relaxed_in": "r²SCAN+rVV10", "starting_structure": "a calculated one from the Alexandria database"}, "values": {"mean_charges_e": {"Tl": 0.56, "Ag": 0.42, "Sr": 1.55, "I": -0.68}, "mean_basin_volumes_Å3": {"Tl": 32.7, "Ag": 21.5, "Sr": 20.8, "I": 53.1}}, "ground_state": {"method": "r²SCAN+rVV10", "program": "our DFT code", "energy_above_hull_meV_per_atom": 62, "magnetic_order": "none"}, "run_times": {"this_property": ["Our DFT code, r²SCAN+rVV10 single point with Bader charges (10 atoms, 100 k-points): 74 s on 4 vCPUs (Intel Xeon)."]}}